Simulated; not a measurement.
{"material": "amorphous As₂₂Ge₁₄Se₆₄", "nominal_atomic_percent": {"As": 22.0, "Ge": 14.0, "Se": 64.0}, "how_its_cells_were_made": "A learned potential (a NEP) cooled 6 melts of about 100 atoms (starting temperature 1200 K) at 0.7 K/ps, under 0.3 GPa, and another, PET-MAD, annealed them. VASP, in r²SCAN+rVV10 without spin, then relaxed each glass's atoms and volume at 0 K. The melts were cooled under a load, which was chosen to bring six trial glasses near their measured densities. So fast a quench leaves more disorder than a real glass has, and the composition may really crystallise or unmix.", "cell": "Number 6 of 6. One cell's values scatter about the glass's.", "atoms_in_the_cell": {"As": 22, "Ge": 14, "Se": 64}, "structure": {"method": "A learned potential's quench, last relaxed in r²SCAN+rVV10 by our DFT code.", "cubic_cell_side_angstrom": 14.4, "positions_angstrom": {"As": [[5.02, 2.49, 4.61], [0.39, 11.72, 5.84], [13.87, 4.9, 5.02], [13.36, 11.26, 11.19], [4.36, 5.91, 5.23], [8.47, 7.37, 14.33], [8.74, 2.14, 14.11], [9.46, 7.77, 3.09], [10.83, 1.87, 5.83], [13.2, 7.48, 13.7], [2.26, 6.17, 14.24], [11.95, 0.43, 1.11], [2.84, 0.1, 0.35], [7.63, 3.14, 5.58], [7.86, 1.72, 7.77], [13.73, 6.56, 1.6], [11.59, 10.45, 4.74], [4.76, 9.86, 11.63], [6.84, 11.84, 2.36], [4.39, 1.28, 11.21], [8.02, 10.59, 4.19], [2.96, 13.38, 3.75]], "Ge": [[7.51, 6.85, 6.36], [0.09, 2.5, 9.88], [8.64, 9.95, 11.24], [6.37, 4.6, 14.23], [7.93, 10.32, 7.72], [7.03, 3.05, 10.76], [14.01, 8.94, 8.6], [3.8, 11.4, 0.52], [1.83, 8.38, 5.93], [13.53, 1.88, 3.78], [6.38, 7.72, 9.57], [13.42, 5.19, 8.87], [1.51, 14.14, 10.15], [10.86, 12.24, 13.17]], "Se": [[6.39, 13.93, 3.46], [8.99, 5.16, 5.58], [2.4, 6.89, 4.18], [0.71, 2.82, 5.24], [10.63, 9.91, 12.57], [14.34, 0.52, 8.55], [7.76, 12.01, 6.13], [4.79, 10.62, 2.56], [11.91, 1.48, 13.32], [12.28, 3.91, 3.47], [3.12, 1.09, 2.6], [13.57, 11.43, 3.75], [12.46, 3.58, 10.37], [9.98, 6.11, 1.41], [7.72, 4.76, 12.27], [8.96, 11.53, 9.49], [2.99, 4.54, 12.61], [6.22, 6.78, 0.69], [2.49, 10.59, 5.42], [6.26, 5.86, 8.15], [9.2, 8.46, 6.89], [4.9, 13.33, 14.09], [3.88, 2.83, 6.49], [1.2, 1.51, 11.74], [4.4, 3.31, 14.02], [0.75, 4.76, 1.08], [3.79, 14.09, 9.49], [5.76, 9.68, 8.39], [0.91, 8.46, 1.83], [1.89, 9.37, 9.18], [5.98, 7.7, 4.77], [4.85, 3.3, 9.9], [8.87, 0.04, 0.95], [12.75, 10.92, 8.89], [1.68, 12.45, 0.84], [3.41, 9.48, 13.59], [10.02, 11.64, 3.32], [10.87, 3.21, 0.14], [1.26, 12.0, 11.11], [4.76, 7.46, 11.25], [1.42, 13.89, 5.55], [14.25, 0.98, 1.71], [12.25, 12.45, 0.67], [4.88, 13.51, 5.18], [8.64, 13.0, 13.54], [8.61, 7.75, 10.42], [6.77, 0.8, 11.46], [8.82, 3.34, 9.24], [4.78, 4.55, 3.32], [13.87, 8.35, 6.3], [13.82, 9.57, 0.32], [6.87, 10.21, 12.83], [12.25, 4.93, 6.84], [0.76, 6.88, 12.48], [2.72, 7.52, 7.96], [12.04, 13.27, 11.34], [12.13, 0.19, 4.73], [8.82, 9.31, 1.29], [12.91, 7.28, 9.9], [11.75, 8.35, 3.51], [9.77, 0.36, 7.37], [1.24, 4.34, 8.86], [9.05, 1.87, 4.19], [7.43, 3.18, 1.42]]}}, "density": {"method": "The volume that VASP's r²SCAN+rVV10 gave after the learned potential's quench.", "known_error": "It was about 4% under the measured density in 32 chalcogenide glasses and films.", "g_per_cm3": 4.29}, "thermal_conductivity": {"method": "Calculated by the harmonic theory of Allen and Feldman, in r²SCAN+rVV10 without spin, by our plane-wave PAW DFT code. That relaxed the cell's atoms again at its volume, to 0.003 eV/Å, and found its force constants by perturbation theory, at 300 eV and Γ. They were interpolated to 4×4×4 wavevectors, with the long-ranged forces of the Born charges. A mode's diffusivity sums its couplings to the others by the heat flux, and we gave that sum's delta function a Gaussian's standard deviation of 0.39 meV, which is four spacings of the lower half of the modes. The modes have Bose–Einstein statistics, and the structure is frozen at every temperature. Anharmonicity, the long free paths of sound waves, any electrons' heat and a film's interfaces are left out.", "known_error": "It usually reads low, and it failed its check on changes. For about 35 chalcogenide glasses and films at room temperature, it gave a median of about 0.75 of the measured value, and 0.6 to 1.15 for eight in ten. Most bulk selenides read about 0.7, as did Ge₂Sb₂Te₅, the best-measured film, while one laboratory's films and two Te-rich glasses mostly read high. It followed the changes among bulk Ge–Ga–Se glasses, but among like tellurides it did worse than assuming none. Other temperatures are unchecked, and many such glasses soften or crystallise below 600 K.", "cautions": ["Some of these results are doubtful; see the notes after them."], "at_300_k_w_per_m_k": 0.144, "along_x_y_and_z_at_300_k_w_per_m_k": [0.149, 0.144, 0.139], "by_temperature_w_per_m_k": {"100 K": 0.129, "150 K": 0.137, "200 K": 0.141, "250 K": 0.143, "300 K": 0.144, "400 K": 0.145, "500 K": 0.146, "600 K": 0.146}, "notes_on_the_results": {"cautions": ["In this cell, some interpolated modes away from Γ are imaginary, and are left out."]}}, "dielectric_response": {"method": "Perturbation theory in r²SCAN+rVV10 by our DFT code, on one shifted k-point, with the ions' part from the harmonic modes at Γ. One soft mode can dominate that part in a cell.", "known_error": "These weren't checked against measurements, and defect levels in a quenched cell's gap can inflate them. In 99 chalcogenide cells the electronic constant was a median 6% above that of a method in VASP, and the static one 9%.", "electronic_dielectric_constant": 7.07, "static_dielectric_constant": 9.38, "mean_born_charges_e": {"As": 1.62, "Ge": 2.44, "Se": -1.09}}, "run_times": ["r²SCAN+rVV10 relaxation, perturbation theory with a field and Allen–Feldman sums in our DFT code (100 atoms): 1,031 s on 16 vCPUs (AMD EPYC)."]}